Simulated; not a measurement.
{"material": "monolayer WSSe (Se side down) on Pt(100)", "family": "contacts to monolayer semiconductors", "design": {"channel": "Se-down-WSSe", "contact": "Pt", "face": "(100)"}, "system": "monolayer WSSe (Se side down) on Pt(100)", "channel": "WSSe (Se side down)", "contact": "Pt", "contact_structure": "fcc", "contact_face": "(100)", "method": "One unstrained sheet on a slab of the contact, relaxed in r²SCAN+rVV10 by our DFT code, with 0.1 eV of Gaussian smearing, from a structure that the learned potential PET-MAD had chosen and relaxed. The free sheet's HSE06 band edges, with spin–orbit shifts from r²SCAN in VASP, are placed by the electrostatic potential at the sheet's innermost atoms. The values are the cells' weighted mean.", "check_against_measurements": {"summary": "Against published spectra of 18 monolayers on clean conductors (such as those of Bruix et al.), hole barriers were 0.20 eV off (root mean square, and 0.64 at worst), and the change from one channel to another 0.13 eV off, while three monolayer transistors' electron barriers (Xing et al. and Liu et al.) were 0.16 to 0.63 eV under the calculated ones. The change from one contact to another is much less sure: in those spectra it was 0.23 eV off, no better than predicting no change (0.20), and in devices, mostly of thicker flakes that were calculated as one sheet, it was 0.34 eV off against 0.42, a gain that rests on one laboratory's series, with only 5 of 14 large calculated changes measured at half their size or more. One more measured contact gave no result, as its relaxation didn't settle. A later comparison, with one spectrum each of MoSSe, WSSe, PtTe₂, phosphorene, arsenene and PbI₂ (such as that of Sakano et al.), was worse: their hole barriers were 0.38 eV off (0.73 for phosphorene), and a change of channel 0.41 eV, against 0.73 for predicting none. Beyond those, only the dichalcogenides of Mo and W, PtSe₂, InSe and GaSe were compared. The other properties, the metallic compounds and most of the other contacts weren't.", "properties": {"electron barrier": {"bar": "missed, with an error of 0.23 eV in a change of contact in spectra, against 0.20 for predicting no change, though it met the bar in devices and, over all the spectra, for a change of channel", "least_change_taken_as_resolved": "0.45 eV"}, "hole barrier": {"bar": "missed, with an error of 0.23 eV in a change of contact in spectra, against 0.20 for predicting no change, though it met the bar in devices and, over all the spectra, for a change of channel", "least_change_taken_as_resolved": "0.45 eV"}}, "failed": {"a barrier's change between two contacts, against spectra": "an error in a change of 0.23 eV, against a bar of 0.40 and 0.20 for predicting no change, though it beat that against devices"}}, "limits": "This is an ideal, clean and static contact to an undoped sheet, unlike a metal that is evaporated straight onto one. The free sheet's edges are moved rigidly, which leaves out the contact's screening of the gap and the mixing of their states. Barriers read from transistors can be far lower. Only pure Fe, Co and Ni have spin, and no charge density wave is looked for, though a contact's free top layer can relax into one. The sheet can shift one thin slab's work function by up to about 0.3 eV.", "notes": ["its edges are moved with the potential at its middle, so once carriers enter a band that lies on one side, the barriers can be off by about 0.3 eV"], "caution": "Some of these results are doubtful; see the notes after them.", "definitions": "The electron barrier is the sheet's conduction edge less the Fermi level, and the hole barrier the Fermi level less its valence edge. The spacing is between the two facing planes of atoms. The work of separation parts the two without letting either relax.", "free_sheet": {"structure": "Janus 2H", "lattice_A": [3.233, 3.233], "ionisation_energy_eV": 5.216, "electron_affinity_eV": 3.286}, "values": {"electron_barrier_eV": 1.216, "hole_barrier_eV": 0.714, "work_function_of_slab_underside_eV": 5.829, "vacuum_level_change_on_adding_sheet_eV": -0.651, "rigid_work_of_separation_J_per_m2": 1.281, "spacing_between_outer_planes_A": 2.437}, "cells": [{"contact_thickness": "5 planes", "contact_strains": [0.0088, -0.0292], "area_A2": 45.26, "weight": 0.5, "values": {"electron_barrier_eV": 1.216, "hole_barrier_eV": 0.714, "work_function_of_slab_underside_eV": 5.818, "vacuum_level_change_on_adding_sheet_eV": -0.637, "rigid_work_of_separation_J_per_m2": 1.271, "spacing_between_outer_planes_A": 2.442}, "largest_force_eV_per_A": 0.023, "structure_from_learned_potential": {"cell_A": [[0.0, 5.6, 0.0], [-8.082, -2.8, 0.0], [0.0, 0.0, 27.65]], "symbols": ["W", "S", "Se", "W", "S", "Se", "W", "S", "Se", "W", "S", "Se", "W", "S", "Se", "Pt", "Pt", "Pt", "Pt", "Pt", "Pt", "Pt", "Pt", "Pt", "Pt", "Pt", "Pt", "Pt", "Pt", "Pt", "Pt", "Pt", "Pt", "Pt", "Pt", "Pt", "Pt", "Pt", "Pt", "Pt", "Pt", "Pt", "Pt", "Pt", "Pt"], "positions_A": [[-7.889, 3.797, 19.111], [-7.891, 5.669, 20.65], [-7.897, 5.662, 17.438], [-4.653, 3.804, 19.115], [-4.657, 5.673, 20.649], [-4.676, 5.658, 17.414], [-6.275, 6.608, 19.116], [-6.271, 8.476, 20.65], [-6.255, 8.456, 17.403], [-1.421, 3.817, 19.114], [-1.422, 5.679, 20.649], [-1.427, 5.651, 17.38], [-3.038, 6.597, 19.112], [-3.035, 8.47, 20.649], [-3.025, 8.461, 17.434], [-0.011, -0.01, 14.944], [-2.677, -0.012, 14.952], [-5.357, -0.015, 15.006], [0.013, 2.791, 15.024], [-2.716, 2.788, 15.021], [-5.419, 2.784, 14.993], [-6.735, 1.4, 12.985], [-1.347, 4.2, 12.985], [-4.041, 4.2, 12.985], [-6.735, -1.4, 12.985], [-1.347, 1.4, 12.985], [-4.041, 1.4, 12.985], [-5.388, 0.0, 10.967], [0.0, 2.8, 10.967], [-2.694, 2.8, 10.967], [-5.388, 2.8, 10.967], [0.0, 0.0, 10.967], [-2.694, 0.0, 10.967], [-4.041, -1.4, 8.954], [-6.735, -1.4, 8.954], [-1.347, 1.4, 8.954], [-4.041, 1.4, 8.954], [-6.735, 1.4, 8.954], [-1.347, 4.2, 8.954], [-2.694, 2.8, 7.0], [-5.388, 2.8, 7.0], [0.0, 0.0, 7.0], [-2.694, 0.0, 7.0], [-5.388, 0.0, 7.0], [0.0, 2.8, 7.0]]}, "structure_after_dft": {"cell_A": [[0.0, 5.6, 0.0], [-8.082, -2.8, 0.0], [0.0, 0.0, 27.65]], "symbols": ["W", "S", "Se", "W", "S", "Se", "W", "S", "Se", "W", "S", "Se", "W", "S", "Se", "Pt", "Pt", "Pt", "Pt", "Pt", "Pt", "Pt", "Pt", "Pt", "Pt", "Pt", "Pt", "Pt", "Pt", "Pt", "Pt", "Pt", "Pt", "Pt", "Pt", "Pt", "Pt", "Pt", "Pt", "Pt", "Pt", "Pt", "Pt", "Pt", "Pt"], "positions_A": [[-7.89, 3.806, 19.104], [-7.891, 5.682, 20.627], [-7.9, 5.679, 17.418], [-4.658, 3.819, 19.105], [-4.659, 5.686, 20.632], [-4.682, 5.675, 17.395], [-6.272, 6.625, 19.106], [-6.271, 8.489, 20.635], [-6.249, 8.474, 17.384], [-1.423, 3.836, 19.107], [-1.423, 5.693, 20.64], [-1.428, 5.673, 17.368], [-3.038, 6.607, 19.104], [-3.037, 8.482, 20.627], [-3.02, 8.478, 17.414], [-0.007, -0.014, 14.894], [-2.678, -0.02, 14.911], [-5.361, -0.028, 14.974], [0.011, 2.786, 14.995], [-2.713, 2.782, 14.993], [-5.414, 2.775, 14.958], [-6.735, 1.4, 12.945], [-1.347, 4.2, 12.945], [-4.041, 4.2, 12.945], [-6.735, -1.4, 12.945], [-1.347, 1.4, 12.945], [-4.041, 1.4, 12.945], [-5.388, 0.0, 10.968], [0.0, 2.8, 10.968], [-2.694, 2.8, 10.968], [-5.388, 2.8, 10.968], [0.0, 0.0, 10.968], [-2.694, 0.0, 10.968], [-4.041, -1.4, 8.998], [-6.735, -1.4, 8.998], [-1.347, 1.4, 8.998], [-4.041, 1.4, 8.998], [-6.735, 1.4, 8.998], [-1.347, 4.2, 8.998], [-2.694, 2.8, 7.056], [-5.388, 2.8, 7.056], [0.0, 0.0, 7.056], [-2.694, 0.0, 7.056], [-5.388, 0.0, 7.056], [0.0, 2.8, 7.056]]}}, {"contact_thickness": "6 planes", "contact_strains": [0.0088, -0.0292], "area_A2": 45.26, "weight": 0.5, "values": {"electron_barrier_eV": 1.216, "hole_barrier_eV": 0.714, "work_function_of_slab_underside_eV": 5.839, "vacuum_level_change_on_adding_sheet_eV": -0.664, "rigid_work_of_separation_J_per_m2": 1.291, "spacing_between_outer_planes_A": 2.431}, "largest_force_eV_per_A": 0.026, "structure_from_learned_potential": {"cell_A": [[0.0, 5.6, 0.0], [-8.082, -2.8, 0.0], [0.0, 0.0, 29.672]], "symbols": ["W", "S", "Se", "W", "S", "Se", "W", "S", "Se", "W", "S", "Se", "W", "S", "Se", "Pt", "Pt", "Pt", "Pt", "Pt", "Pt", "Pt", "Pt", "Pt", "Pt", "Pt", "Pt", "Pt", "Pt", "Pt", "Pt", "Pt", "Pt", "Pt", "Pt", "Pt", "Pt", "Pt", "Pt", "Pt", "Pt", "Pt", "Pt", "Pt", "Pt", "Pt", "Pt", "Pt", "Pt", "Pt", "Pt"], "positions_A": [[-14.397, 3.81, 21.138], [-14.393, 5.677, 22.671], [-14.378, 5.656, 19.422], [-11.16, 3.798, 21.133], [-11.157, 5.67, 22.671], [-11.146, 5.662, 19.454], [-12.776, 6.604, 21.136], [-12.779, 8.473, 22.67], [-12.799, 8.459, 19.438], [-7.929, 3.797, 21.132], [-7.93, 5.669, 22.672], [-7.934, 5.663, 19.46], [-9.543, 6.617, 21.136], [-9.544, 8.479, 22.67], [-9.551, 8.451, 19.402], [-0.008, -0.007, 16.962], [-2.676, -0.012, 16.976], [-5.358, -0.018, 17.028], [0.01, 2.794, 17.045], [-2.718, 2.788, 17.041], [-5.418, 2.781, 17.009], [-6.735, 1.4, 15.007], [-1.347, 4.2, 15.007], [-4.041, 4.2, 15.007], [-6.735, -1.4, 15.007], [-1.347, 1.4, 15.007], [-4.041, 1.4, 15.007], [-5.388, 0.0, 12.985], [0.0, 2.8, 12.985], [-2.694, 2.8, 12.985], [-5.388, 2.8, 12.985], [0.0, 0.0, 12.985], [-2.694, 0.0, 12.985], [-4.041, -1.4, 10.968], [-6.735, -1.4, 10.968], [-1.347, 1.4, 10.968], [-4.041, 1.4, 10.968], [-6.735, 1.4, 10.968], [-1.347, 4.2, 10.968], [-2.694, 2.8, 8.954], [-5.388, 2.8, 8.954], [0.0, 0.0, 8.954], [-2.694, 0.0, 8.954], [-5.388, 0.0, 8.954], [0.0, 2.8, 8.954], [-1.347, 1.4, 7.0], [-4.041, 1.4, 7.0], [-6.735, 1.4, 7.0], [-1.347, 4.2, 7.0], [-4.041, -1.4, 7.0], [-6.735, -1.4, 7.0]]}, "structure_after_dft": {"cell_A": [[0.0, 5.6, 0.0], [-8.082, -2.8, 0.0], [0.0, 0.0, 29.672]], "symbols": ["W", "S", "Se", "W", "S", "Se", "W", "S", "Se", "W", "S", "Se", "W", "S", "Se", "Pt", "Pt", "Pt", "Pt", "Pt", "Pt", "Pt", "Pt", "Pt", "Pt", "Pt", "Pt", "Pt", "Pt", "Pt", "Pt", "Pt", "Pt", "Pt", "Pt", "Pt", "Pt", "Pt", "Pt", "Pt", "Pt", "Pt", "Pt", "Pt", "Pt", "Pt", "Pt", "Pt", "Pt", "Pt", "Pt"], "positions_A": [[-14.394, 3.83, 21.114], [-14.393, 5.694, 22.642], [-14.372, 5.677, 19.388], [-11.16, 3.812, 21.111], [-11.159, 5.687, 22.635], [-11.141, 5.682, 19.421], [-12.779, 6.621, 21.112], [-12.781, 8.49, 22.639], [-12.805, 8.479, 19.405], [-7.929, 3.809, 21.11], [-7.93, 5.686, 22.633], [-7.937, 5.684, 19.426], [-9.545, 6.638, 21.114], [-9.545, 8.497, 22.646], [-9.553, 8.475, 19.373], [-0.007, -0.019, 16.914], [-2.676, -0.023, 16.937], [-5.36, -0.032, 16.992], [0.01, 2.78, 17.008], [-2.714, 2.778, 17.004], [-5.414, 2.772, 16.972], [-6.735, 1.4, 14.959], [-1.347, 4.2, 14.959], [-4.041, 4.2, 14.959], [-6.735, -1.4, 14.959], [-1.347, 1.4, 14.959], [-4.041, 1.4, 14.959], [-5.388, 0.0, 12.973], [0.0, 2.8, 12.973], [-2.694, 2.8, 12.973], [-5.388, 2.8, 12.973], [0.0, 0.0, 12.973], [-2.694, 0.0, 12.973], [-4.041, -1.4, 10.992], [-6.735, -1.4, 10.992], [-1.347, 1.4, 10.992], [-4.041, 1.4, 10.992], [-6.735, 1.4, 10.992], [-1.347, 4.2, 10.992], [-2.694, 2.8, 9.018], [-5.388, 2.8, 9.018], [0.0, 0.0, 9.018], [-2.694, 0.0, 9.018], [-5.388, 0.0, 9.018], [0.0, 2.8, 9.018], [-1.347, 1.4, 7.073], [-4.041, 1.4, 7.073], [-6.735, 1.4, 7.073], [-1.347, 4.2, 7.073], [-4.041, -1.4, 7.073], [-6.735, -1.4, 7.073]]}}], "notes_on_the_results": {"notes": ["the sheet is polar, so its ionisation energy and affinity are those of the side that faces the contact; on the free sheet's far side the vacuum level differs from that side's by +0.71 eV, in r²SCAN", "the sheet is chemically bound, by over 1 J/m², so mixed states may lie in its gap, and the barriers only say where the free sheet's edges would lie"]}, "run_times": ["starting structure from the learned potential PET-MAD, 2 runs (45 to 51 atoms): 33 to 37 s each on 16 vCPUs (Intel Xeon).", "r²SCAN+rVV10 relaxation in our DFT code, 2 runs (45 to 51 atoms): 126 to 253 s each on 16 vCPUs (AMD EPYC).", "r²SCAN+rVV10 single point in our DFT code, 2 runs (45 to 51 atoms): 106 to 475 s each on 16 vCPUs (AMD EPYC).", "r²SCAN+rVV10 single points on the whole and its two parts in our DFT code, 2 runs (45 to 51 atoms): 256 to 418 s each on 16 vCPUs (AMD EPYC, Intel Xeon)."]}